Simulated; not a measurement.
{"formula": "Ca(SCN)2", "space_group": "C2/c", "property": "point defect", "of": {"defect": "F on S's site"}, "method": {"name": "HSE06 supercell at one k-point, with the atoms held where r²SCAN left them after a search in PBEsol, and corrected for its size", "program": "VASP 6.6.1, with our DFT code for the band gap and the permittivities, and pydefect 0.10.1 for the correction"}, "notes": ["Charges from +1 to −1 were calculated, in a supercell of 56 atoms whose images lie 10.1 Å apart. There, at one mean-value k-point, away from Γ, VASP relaxed eleven defect structures with PBEsol, and then, with r²SCAN, the best at each charge that the defect held. A relaxation stops, often at its first step in the second functional, once it is predicted to gain under 4 meV more in the first or 8 meV in the second, and that gain is counted. One that runs out of steps may have up to 50 meV left. The size correction (after Kumagai and Oba) uses a static permittivity of 5.7 to 8.6 by axis.", "Only the nearest neighbours are listed, so longer bonds may be left out.", "The remaining notes are on the crystal's structure and ground state.", "The gap in r²SCAN is typically 20 to 30% too narrow, by our tests."], "caution": "Some of these results are doubtful; see the notes after them.", "values": {"host_band_gap_eV": 4.6, "stable_charges": [1, -1], "transition_levels": [{"charges": "+1/-1", "above_valence_band_eV": 1.0, "below_conduction_band_eV": 3.59}]}, "structure": {"cell": {"a": 9.754, "b": 6.404, "c": 7.761, "beta": 90.29}, "sites": [["Ca", "4e", 0, 0.0883, 0.25], ["C", "8f", 0.1162, 0.3599, 0.8979], ["N", "8f", 0.0566, 0.2128, 0.95], ["S", "8f", 0.2006, 0.4426, 0.3233]], "relaxed_in": "r²SCAN", "starting_structure": "a measured one from the Crystallography Open Database"}, "ground_state": {"method": "r²SCAN", "program": "our DFT code", "energy_above_hull_meV_per_atom": 193, "magnetic_order": "none"}, "notes_on_the_results": {"notes": ["VASP then ran HSE06 on four of the defect's structures and on the perfect cell, with the atoms held. Those are the states that were stable in r²SCAN or might become so, and the hybrid hasn't tested any other charge. The valence-band top is the perfect cell's highest level, moved by r²SCAN's step from its k-point to the true top, and the gap of 4.6 eV is HSE06's by our DFT code.", "As the Fermi level rises through the gap, the defect's charge goes from +1 to −1. (+1/−1) lies 1.00 eV above the valence-band top and 3.59 eV below the conduction-band bottom. It takes more than one electron at once (negative U), and there the charge 0 lies 0.72 eV higher.", "Counting from the valence-band top, the study from r²SCAN's energies, in the same gap, has (+1/−1) at 0.88 eV.", "At a charge of +1, it has 1 C at 1.26 Å, where S had 1 C at 1.62 Å, and lies 0.3 Å off the site. At a charge of −1, it has 2 Ca at 2.16 Å, where S had 1 C at 1.62 Å (of which 1 C is now 2.75 Å away), and lies 0.9 Å off the site, and one Ca atom has moved 1.5 Å towards the defect's site.", "HSE06 often makes so wide a gap too narrow, by a few tenths of an eV or, in the widest, by over 2 eV, so levels may lie further from one edge or both than is given, and one just inside the true gap may be missed."], "on_the_method": {"known_error": "Twenty donors' levels were 0.13 eV from measured ones on average, but the eight deeper than 0.1 eV were 0.3 off and the worst 1.2."}}, "run_times": {"this_property": ["Our DFT code, r²SCAN single point (14 atoms, 48 k-points): 9 s on 4 vCPUs (Intel Xeon Platinum 8488C).", "Our DFT code, HSE06 single point with band energies (14 atoms, 24 k-points, bands at 7 k-points): 73 s on 16 vCPUs (AMD EPYC).", "Our DFT code, r²SCAN single point with band energies (14 atoms, 75 k-points, bands at 4 k-points): 12 s on 4 vCPUs (AMD EPYC).", "Our DFT code, r²SCAN DFPT Γ-point phonons, permittivity and Born charges with their ground state (14 atoms, 48 k-points, further k-points of its own for the field's response): 26 s on 16 vCPUs (AMD EPYC).", "pydefect, finite-size charge corrections, 15 runs: 2 to 4 s each on 4 vCPUs, summing to 37 s.", "Its runs, timed or not, include those on the perfect crystal, and the semilocal search for the defect's structures."]}}